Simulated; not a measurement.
{"formula": "BiC3N3H6S6", "space_group": "P-1", "property": "band gap", "method": {"name": "HSE06, without phonons or spin–orbit coupling, but for the values that name the coupling", "program": "dft", "known_error": ""}, "notes": ["HSE06's band edges were sought on its k-mesh, at points where the ground state's bands lie at or near their edges, and where its own levels pointed to a narrower gap. So a place that symmetry doesn't fix is usually taken from those bands, and is only rough.", "The change that spin–orbit coupling makes to the gap is from HSE06 made self-consistent with it.", "Coordinates of k are in the reciprocal axes of the conventional cell."], "values": {"band_gap_eV": 3.29, "gap_type": "indirect, but nearly direct", "valence_top_at": "zone-boundary point k = (0.5, −0.5, 0)", "conduction_bottom_at": "near k = (0.5, 0.33, −0.2)", "least_direct_gap_eV": 3.32, "least_direct_gap_at": "zone-boundary point k = (0.5, 0.5, −0.5)", "band_gap_with_spin_orbit_eV": 2.69, "gap_type_with_spin_orbit": "indirect", "least_direct_gap_with_spin_orbit_eV": 2.78}, "structure": {"cell": {"a": 5.82, "b": 8.232, "c": 12.393, "alpha": 104.29, "beta": 94.86, "gamma": 90.05}, "sites": [["Bi", "2i", 0.0383, 0.1429, 0.189], ["C", "2i", 0.1282, 0.472, 0.3842], ["C", "2i", 0.1495, 0.3289, 0.992], ["C", "2i", 0.357, 0.0821, 0.7384], ["N", "2i", 0.1794, 0.6272, 0.4434], ["N", "2i", 0.2003, 0.3902, 0.9081], ["N", "2i", 0.5146, 0.1874, 0.7202], ["H", "2i", 0.0654, 0.7204, 0.443], ["H", "2i", 0.0933, 0.3729, 0.8373], ["H", "2i", 0.3161, 0.6473, 0.5024], ["H", "2i", 0.3421, 0.4657, 0.9143], ["H", "2i", 0.3418, 0.7817, 0.2261], ["H", "2i", 0.478, 0.2549, 0.6632], ["S", "2i", 0.1002, 0.0481, 0.6574], ["S", "2i", 0.1031, 0.7895, 0.0238], ["S", "2i", 0.1298, 0.5648, 0.699], ["S", "2i", 0.3099, 0.3121, 0.3907], ["S", "2i", 0.3251, 0.3714, 0.113], ["S", "2i", 0.4185, 0.9805, 0.8423]], "relaxed_in": "r²SCAN+rVV10", "starting_structure": "a calculated one from the Materials Project"}, "ground_state": {"method": "r²SCAN+rVV10", "program": "dft", "energy_above_hull_meV_per_atom": 88, "band_gap_eV": 2.71, "band_gap_with_spin_orbit_eV": 2.19, "magnetic_order": "none"}, "notes_on_the_results": {"notes": ["At their nearest, the two edges' k-points lie 0.19 Å⁻¹ apart."]}, "run_times": {"this_property": ["HSE06 single point with band energies (38 atoms, 20 k-points, bands at 9 k-points): 45 s on 32 vCPUs (Intel Xeon).", "HSE06 single point with band energies (38 atoms, 8 k-points, bands at 2 k-points): 40 s on 16 vCPUs (Intel Xeon).", "HSE06+SOC single point with band energies (38 atoms, 8 k-points, bands at 2 k-points): 4.1 min on 32 vCPUs (Intel Xeon).", "Together these used 2.8 vCPU-hours."]}}